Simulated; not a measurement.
{"formula": "EuAg2InS4", "space_group": "I-42m", "property": "Mössbauer parameters", "of": {"nucleus": "151Eu"}, "method": {"name": "r²SCAN", "program": "dft", "known_error": "In our tests its isomer shifts missed 26 measured ones by 1.3 mm/s on average, of a range of 14."}, "notes": ["The parameters are for atoms at rest. Velocities are for the γ ray of 21.54 keV. The coupling is eQVzz, for the ground level's tabulated quadrupole moment Q of +903 mb (Stone, IAEA, INDC(NDS)-0833, 2021).", "The isomer shift is against EuF₃, from the density at the nucleus by a straight line that is fitted to the measured shifts of 26 sites. It spreads the shifts of Eu(II) about half as widely again as they are measured. For Eu(III) it has held only in oxides and a fluoride. Beside Cl and Br, r²SCAN left that ion partly divalent, and its shift 4 mm/s too low. We haven't compared this nucleus's calculated couplings with measured ones.", "Spin–orbit coupling is left out, which can move the gradients at and beside Eu and In. In our tests it moved some heavy elements' by next to nothing, and Bi's in Bi₂Se₃ by over half.", "The gradients are those of the magnetic state, whose order, uneven filling of the orbitals or slight distortion can give a site a gradient or an asymmetry that the structure's symmetry forbids.", "In a metal, Eu that is really trivalent or of intermediate valence can come out too nearly divalent, with a shift that is several mm/s too low.", "The remaining notes are on the crystal's structure and ground state.", "r²SCAN puts Eu's filled 4f levels too high, which narrows the gap of a compound of divalent Eu or closes it, and its volume can be 5% too small.", "r²SCAN can choose the wrong magnetic order in a metal."], "caution": "The crystal's structure or ground state is in some doubt; see the notes after the results.", "values": {"sites": {"Eu": {"isomer_shift_mm_per_s": -10.1, "quadrupole_coupling_mm_per_s": -11.54, "Vzz_1e21_V_per_m2": -9.18, "asymmetry": 0, "Vzz_axis": "along c"}}}, "structure": {"cell": {"a": 6.987, "c": 7.38}, "sites": [["Ag", "4d", 0, 0.5, 0.25], ["Eu", "2a", 0, 0, 0], ["In", "2b", 0, 0, 0.5], ["S", "8i", 0.202, 0.202, 0.3004]], "relaxed_in": "r²SCAN", "starting_structure": "a calculated one from the Alexandria database"}, "ground_state": {"method": "r²SCAN", "program": "dft", "energy_above_hull_meV_per_atom": 40, "magnetic_order": "ferromagnetic", "kind_of_order_is_decided_in_this_method": false}, "notes_on_the_results": {"notes": ["No hyperfine field is given, since in our tests at Eu and Gd its contact part was 3 to 8 times the whole measured field.", "The remaining notes are on the crystal's structure and ground state.", "The magnetic order is undecided, since the lowest states are too close to rank with confidence."]}, "run_times": {"this_property": ["r²SCAN single point with electric field gradients, 2 runs (8 atoms, spin-polarised): 54 s (11×11×11 k-mesh) and 81 s (13×13×13 k-mesh) on 16 vCPUs (Intel Xeon)."]}}